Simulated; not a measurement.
{"material": "amorphous Si₇₂Al₂₈ oxide", "nominal_atomic_percent": {"Al": 9.79, "O": 65.03, "Si": 25.17}, "how_its_cells_were_made": "The learned potential PET-MAD-S 1.6 cooled 6 melts of about 102 atoms (starting temperature 4100 to 4500 K) at 90 to 99 K/ps, with its pressure corrected to DFT's, to 45% of their starting temperature, and then to 300 K in a few ps. VASP, in r²SCAN+rVV10 without spin, then relaxed each glass's atoms and volume at 0 K. Springs kept the hot anions from pairing. So fast a quench leaves more disorder than a real glass has, and the composition may really crystallise or unmix.", "cell": "Number 5 of 6. One cell's values scatter about the glass's.", "atoms_in_the_cell": {"Al": 10, "O": 65, "Si": 25}, "structure": {"method": "A learned potential's quench, last relaxed in r²SCAN+rVV10 by our DFT code.", "cubic_cell_side_angstrom": 11.329, "positions_angstrom": {"Al": [[6.15, 6.25, 7.51], [6.56, 1.16, 9.48], [0.42, 5.36, 0.64], [9.98, 4.39, 10.05], [4.97, 5.09, 2.12], [10.6, 1.24, 5.22], [6.45, 6.03, 0.33], [3.36, 2.29, 7.53], [8.78, 5.37, 7.74], [0.27, 3.61, 3.44]], "O": [[3.02, 1.38, 3.4], [9.7, 0.86, 3.44], [3.13, 2.48, 5.83], [2.01, 9.39, 0.3], [2.08, 3.83, 3.87], [1.1, 6.87, 0.31], [9.66, 3.83, 8.3], [4.66, 9.16, 0.62], [3.7, 10.58, 9.98], [7.52, 2.17, 8.08], [0.76, 5.08, 2.35], [4.08, 9.49, 7.54], [9.89, 1.48, 9.21], [10.05, 5.05, 0.58], [3.11, 3.47, 10.77], [8.77, 3.02, 2.07], [2.97, 8.8, 5.18], [9.04, 8.57, 9.77], [7.56, 5.23, 1.36], [9.35, 5.98, 9.38], [9.82, 9.46, 3.47], [5.89, 5.95, 5.84], [4.44, 2.51, 1.49], [3.31, 0.61, 7.81], [3.42, 0.09, 1.15], [9.81, 1.05, 0.66], [7.53, 10.74, 4.36], [0.88, 8.44, 3.48], [11.04, 11.0, 5.61], [5.43, 0.43, 2.84], [5.87, 9.13, 2.95], [0.55, 4.27, 10.42], [0.38, 8.47, 9.7], [9.49, 5.76, 6.27], [0.69, 2.1, 4.64], [2.67, 7.31, 7.31], [10.32, 9.83, 7.89], [2.93, 7.75, 9.9], [5.55, 2.24, 10.41], [3.29, 5.27, 1.96], [5.3, 4.62, 0.37], [5.48, 4.53, 3.63], [8.59, 3.54, 10.77], [10.37, 10.61, 10.42], [2.0, 2.94, 8.43], [7.07, 4.69, 7.92], [10.31, 4.23, 4.32], [7.84, 0.43, 10.36], [6.71, 3.42, 5.72], [5.77, 11.3, 8.55], [7.91, 5.3, 4.23], [7.69, 7.06, 7.93], [2.3, 6.4, 4.2], [10.04, 6.84, 3.88], [3.42, 8.19, 2.69], [7.87, 10.73, 2.03], [0.0, 2.51, 2.14], [4.84, 6.47, 8.57], [1.46, 9.67, 7.11], [5.48, 6.83, 1.64], [4.99, 2.98, 7.78], [7.07, 7.02, 10.47], [2.45, 5.4, 9.07], [9.65, 1.91, 6.48], [10.88, 8.44, 5.73]], "Si": [[8.67, 4.18, 0.93], [2.38, 8.01, 3.91], [8.26, 7.24, 9.46], [9.24, 2.28, 7.97], [2.22, 5.26, 3.09], [6.46, 3.27, 7.31], [1.58, 8.1, 10.74], [6.53, 10.61, 3.03], [2.03, 3.97, 9.63], [4.24, 10.85, 8.46], [3.27, 6.73, 8.7], [9.44, 5.53, 4.69], [2.81, 8.84, 6.8], [10.41, 9.36, 9.43], [3.44, 10.14, 0.14], [9.4, 0.57, 10.5], [4.86, 8.33, 1.98], [2.33, 2.31, 4.53], [9.9, 1.86, 2.02], [6.48, 4.82, 4.84], [4.61, 3.15, 11.3], [11.27, 9.76, 6.59], [8.84, 10.71, 3.36], [4.08, 1.1, 2.21], [10.72, 8.27, 4.14]]}}, "density": {"method": "The volume that VASP's r²SCAN+rVV10 gave after the learned potential's quench.", "known_error": "It was 4% from the measured density (root mean square) in 45 oxide glasses and dense films.", "g_per_cm3": 2.3}, "thermal_conductivity": {"method": "Calculated by the harmonic theory of Allen and Feldman, in r²SCAN+rVV10 without spin, by our plane-wave PAW DFT code. That relaxed the cell's atoms again at its volume, to 0.003 eV/Å, and found its force constants by perturbation theory, at 500 eV and Γ. They were interpolated to 4×4×4 wavevectors, with the long-ranged forces of the Born charges. A mode's diffusivity sums its couplings to the others by the heat flux, and we gave that sum's delta function a Gaussian's standard deviation of 1.5 meV, which is four spacings of the lower half of the modes. The modes have Bose–Einstein statistics, and the structure is frozen at every temperature. Anharmonicity, the long free paths of sound waves, any electrons' heat and a film's interfaces are left out.", "known_error": "It usually reads low, and it failed its check on films. For about 55 bulk oxide glasses at room temperature, it gave a median 0.8 of the measured value, and 0.65 to 1.1 for eight in ten. About a quarter of those were measured as diffusivities, which we multiplied by our own heat capacities. For 19 oxide and nitride films the median was 0.8 too, but that range was 0.5 to 1.6, and it predicted the changes between one laboratory's films no better than assuming none. In–Zn and In–Ga–Zn oxides read 0.45 to 0.75, and no oxide of Hf or Zr could be checked. Other temperatures are nearly unchecked, and the cold values can be much lower still, as Si₃N₄'s was at 100 K.", "at_300_k_w_per_m_k": 0.929, "along_x_y_and_z_at_300_k_w_per_m_k": [0.968, 0.941, 0.878], "by_temperature_w_per_m_k": {"100 K": 0.453, "150 K": 0.637, "200 K": 0.766, "250 K": 0.859, "300 K": 0.929, "400 K": 1.02, "500 K": 1.08, "600 K": 1.12}}, "dielectric_response": {"method": "Perturbation theory in r²SCAN+rVV10 by our DFT code, on a shifted 2×2×2 mesh, with the ions' part from the harmonic modes at Γ. One soft mode can dominate that part in a cell.", "known_error": "These weren't themselves checked against measurements. In 356 oxide cells both constants were a median 2% above those of a method in VASP, whose static constant erred by about 25% against measured oxides. That one was 1.6 to 1.8 times too high for five of nine films with much La or Zr, and only 0.4 to 0.6 of the four highest measured constants, those of Nb₂O₅, SrTa₂O₆, LaLuO₃ and a bismuth borate.", "electronic_dielectric_constant": 2.21, "static_dielectric_constant": 4.27, "mean_born_charges_e": {"Al": 2.67, "O": -1.63, "Si": 3.17}}, "run_times": ["r²SCAN+rVV10 relaxation, perturbation theory with a field and Allen–Feldman sums in our DFT code (100 atoms): 471 s on 16 vCPUs (AMD EPYC)."]}